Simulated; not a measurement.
{"formula": "NaBr", "space_group": "Fm-3m", "property": "relaxed structure and ground state", "method": {"name": "PBE", "program": "VASP 6.6.1", "in_general": "The crystal is relaxed with density functional theory in VASP, a plane-wave PAW code, using PBE, a GGA functional, with spin. DFT starts from a learned potential's guess (PET-MAD or PET-OMat) where that lies near the starting structure, and from the starting structure too where the guess goes far. A few collinear magnetic orders are tried wherever a moment survives, and the relaxation keeps the starting symmetry unless such an order lowers it. All this is at 0 K, for perfectly ordered crystals, without zero-point energy, spin–orbit coupling, a Hubbard U or long-range dispersion forces. VASP gives the energies, forces and stresses, and our own optimiser moves the atoms and the cell, with the stress corrected for the finite cutoff."}, "structure": {"cell": {"a": 6.035}, "sites": [["Na", "4a", 0, 0, 0], ["Br", "4b", 0.5, 0.5, 0.5]], "relaxed_in": "PBE", "starting_structure": "a measured one from the Crystallography Open Database", "before_relaxation": {"space_group": "Fm-3m", "cell": {"a": 5.974}, "sites": [["Na", "4a", 0, 0, 0], ["Br", "4b", 0.5, 0.5, 0.5]]}}, "values": {"volume_Å3_per_atom": 27.48, "density_g_per_cm3": 3.11, "formation_energy_eV_per_atom": -1.583, "band_gap_eV": 4.06, "least_direct_gap_eV": 4.06, "magnetic_order": "none"}, "measured": ["Measured at 305 K: a = 5.974 Å (Deshpande, Acta Crystallographica, 1961; COD 9007464). The relaxed volume is 3.1% larger."], "notes_on_the_results": {"notes": ["Relaxed NaBr: space group Fm-3m, 2 atoms in the primitive cell, 27.48 Å³ per atom, 3.11 g/cm³", "Neighbours: Na has 6 Br at 3.02 Å [NaBr₆ octahedron]. Br has 6 Na at 3.02 Å.", "Formation energy: −1.583 eV per atom, from bcc Na (space group Im-3m) and solid Br₂ (space group Cmce).", "Magnetism: no moments survive from a start with parallel spins.", "Band gap (PBE): 4.06 eV, direct, at Γ."]}, "run_times": {"this_calculation": ["VASP, PBE single point, 2 runs (2 atoms): 4 s (5×5×5 k-mesh, spin-polarised, light settings) and 5 s (7×7×7 k-mesh) on 16 vCPUs (AMD EPYC).", "The learned potential PET-OMat, finite-difference Hessian to precondition DFT's relaxation (2 atoms): 9 s on 4 vCPUs (AMD EPYC).", "VASP, PBE relaxation (2 atoms, 5×5×5 k-mesh, 3 steps): 9 s on 16 vCPUs (Intel Xeon).", "VASP, PBE single point with band energies (2 atoms, 6×6×6 k-mesh, bands at 47 k-points): 8 s on 16 vCPUs (AMD EPYC).", "Together these used 7.5 vCPU-minutes."]}}